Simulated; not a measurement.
{"formula": "Y2CoZn3", "space_group": "Cm", "property": "altermagnetism and spin splitting", "method": {"name": "r²SCAN", "program": "dft", "known_error": "Its classing of a given order agreed with a second analysis for all 137 antiferromagnets in our tests, so it is as sure as the calculated order and structure."}, "notes": ["The remaining notes are on the crystal's structure and ground state.", "r²SCAN puts the magnetic metals Cr, Fe and Co too low in energy beside many of their compounds, so one that has been made can seem unstable, most of all where that element is among its competing phases.", "r²SCAN can give a metal moments that are too large, or that the real one lacks, and can choose the wrong order."], "structure": {"cell": {"a": 10.172, "b": 4.331, "c": 7.073, "beta": 132.58}, "sites": [["Y", "2a", 0, 0, 0], ["Y", "2a", 0.0818, 0, 0.5856], ["Co", "2a", 0.384, 0, 0.5977], ["Zn", "2a", 0.3775, 0, 0.1832], ["Zn", "2a", 0.7061, 0, 0.0095], ["Zn", "2a", 0.7124, 0, 0.4111]], "relaxed_in": "r²SCAN", "starting_structure": "a calculated one from the Alexandria database"}, "values": {"is_altermagnet": false, "largest_spin_moment_within_a_sphere_μB": 1.71}, "ground_state": {"method": "r²SCAN", "program": "dft", "energy_above_hull_meV_per_atom": 89, "magnetic_order": "antiferromagnetic"}, "notes_on_the_results": {"notes": ["In the calculated order, spins are parallel out to 5.53 Å, and opposed in all of the Co–Co pairs at 5.65 Å and in all at 7.07 Å. The real crystal's pattern can be another.", "It isn't an altermagnet, since a translation takes one spin's atoms to the other's, which makes the two spins' bands the same at every k-point. None of the orders that were searched is one."]}}